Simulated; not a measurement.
{"formula": "Ba3Sr2Ir", "space_group": "C2/c", "property": "relaxed structure and formation energy", "method": {"name": "r²SCAN+rVV10", "program": "our DFT code", "known_error": "On crystals of molecules or chains in our tests, it missed measured formation enthalpies by 0.07 eV per atom and volumes by 3% on average. Its competing phases and elements may have used any of our builds. Put on one zero, their energies agreed within 0.13 meV per atom in nine of ten, but about one magnetic run in fifty ended in another state."}, "notes": ["A learned potential took the relaxation's first steps, and DFT finished it. No distortion of lower symmetry was looked for, except any that an order of spins or orbitals brings, so the crystal may be unstable against one.", "The values with spin–orbit coupling rest on a further run, with no atom moved and the spins started along c. All the others leave it out. In our tests on six compounds, our DFT code and VASP differed by 0.01 eV per atom on average in the coupling's effect on the formation energy.", "The hull is built from a list of measured and predicted phases of these elements, in the same method. Most of those were relaxed by a learned potential and then loosely by DFT, which in a few left the potential's cell as it was.", "In our tests the cohesive energies of 22 transition metals missed by 0.4 eV per atom on average, and a compound carries its elements' errors in proportion.", "The states at the Fermi level are averaged over about 0.1 eV.", "A label such as Ba1 counts that element's sites, in the structure's order.", "The formation energy is relative to bcc Ba, fcc Sr (ferromagnetic in r²SCAN+rVV10, unlike the real metal; the moments lower that metal by about 8 meV per Sr atom) and fcc Ir.", "Our list of phases has no other structure of this formula, so none was compared.", "r²SCAN+rVV10 can give a metal moments that are too large, or that the real one lacks, and can choose the wrong order."], "caution": "Some of these results are doubtful; see the notes after them.", "values": {"formation_energy_eV_per_atom": -0.097, "energy_above_hull_meV_per_atom": 60, "cohesive_energy_eV_per_atom": 3.12, "band_gap_eV": 0.0, "states_at_fermi_level_per_eV_per_atom": 0.88, "unenhanced_sommerfeld_coefficient_mJ_per_K2_per_mol_of_atoms": 2.08, "density_g_per_cm3": 4.33, "volume_Å3_per_atom": 49.76, "magnetic_order": "ferromagnetic", "kind_of_order_is_decided_in_this_method": false, "net_moment_μB_per_formula_unit": 0.22, "formation_energy_with_spin_orbit_eV_per_atom": -0.079, "band_gap_with_spin_orbit_eV": 0.0, "states_at_fermi_level_with_spin_orbit_per_eV_per_atom": 0.9, "dimensions_of_bonding": 1, "is_polar": false, "nearest_neighbours_Å": {"Sr–Ir": 2.97, "Ba–Ir": 3.0}, "neighbours": {"Ba1": "1 Ir at 3.00 Å and 2 Ba at 3.75 Å", "Ba2": "2 Ir at 3.12 and 3.23 Å (111° apart), 3 Ba (1 at 3.62, 1 at 3.75 and 1 at 3.83 Å) and 1 Sr at 4.04 Å", "Sr": "1 Ir at 2.97 Å and 1 Ba at 4.04 Å", "Ir": "2 Sr at 2.97 Å and 5 Ba (1 at 3.00, 2 at 3.12 and 2 at 3.23 Å)"}, "lowest_mixture_of_other_formulas": [{"formula": "Ba6Ir", "space_group": "Pnma", "share_of_atoms": 0.583, "formation_energy_eV_per_atom": -0.159, "structure_is_from": "Alexandria"}, {"formula": "Sr6Ir", "space_group": "Pnma", "share_of_atoms": 0.35, "formation_energy_eV_per_atom": -0.128, "structure_is_from": "Alexandria"}, {"formula": "SrIr", "space_group": "P6_3/mmc", "share_of_atoms": 0.067, "formation_energy_eV_per_atom": -0.297, "structure_is_by_analogy": true}], "energy_above_that_mixture_meV_per_atom": 60}, "structure": {"cell": {"a": 13.427, "b": 9.387, "c": 9.961, "beta": 107.95}, "sites": [["Ba", "4e", 0, 0.0974, 0.25], ["Ba", "8f", 0.0246, 0.3212, 0.95], ["Sr", "8f", 0.2323, 0.4269, 0.3443], ["Ir", "4e", 0, 0.4165, 0.25]], "relaxed_in": "r²SCAN+rVV10", "before_relaxation": {"source": "a calculated one from the Alexandria database", "space_group": "C2/c", "cell": {"a": 13.366, "b": 9.622, "c": 10.11, "beta": 108.27}, "sites": [["Ba", "4e", 0, 0.0916, 0.25], ["Ba", "8f", 0.0289, 0.3219, 0.9522], ["Sr", "8f", 0.2329, 0.4206, 0.346], ["Ir", "4e", 0, 0.413, 0.25]]}}, "notes_on_the_results": {"notes": ["The strongest bonds, judged by their lengths, form chains, and the shortest contact between those is Ba–Sr at 4.29 Å.", "The magnetic order is undecided, since no order with opposed spins was tried.", "The Ba–Sr contact of 4.29 Å isn't counted as a bond, but is at most 5% longer than the mean of the bonds in the metals Ba and Sr, so the crystal's bonding may well be three-dimensional after all."]}, "run_times": {"relaxation_and_ground_state": ["The learned potential PET-MAD, first guess at the structure, which DFT may not use (12 atoms): 10 s on 4 vCPUs (AMD EPYC).", "Our DFT code, r²SCAN+rVV10 single point (12 atoms, 18 k-points, spin-polarised): 1.7 min on 4 vCPUs (Intel Xeon).", "Our DFT code, r²SCAN+rVV10 single point, 3 runs (12 atoms, 64 k-points, light settings): from 5 s to 35 s (spin-polarised) on 16 vCPUs (AMD EPYC), summing to 74 s.", "Our DFT code, r²SCAN+rVV10 relaxation, 4 runs (12 atoms): from 14 s (180 k-points, 2 steps) to 1.7 min (75 k-points, spin-polarised, 6 steps) on 16 vCPUs (AMD EPYC), summing to 3.8 min.", "Our DFT code, r²SCAN+rVV10 single point with band energies (12 atoms, 180 k-points, bands at 114 k-points, spin-polarised): 2.0 min on 16 vCPUs (AMD EPYC).", "Our DFT code, r²SCAN+rVV10 single point with density of states (12 atoms, 30 k-points, 240-point k-mesh for the density of states, spin-polarised): 45 s on 16 vCPUs (AMD EPYC).", "Our DFT code, r²SCAN+rVV10+SOC single point with density of states (12 atoms, 30 k-points, 240-point k-mesh for the density of states): 3.2 min on 16 vCPUs (AMD EPYC).", "Together these used 3.0 vCPU-hours."]}}